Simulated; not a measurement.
{"formula": "BaPb2Se3", "space_group": "Immm", "property": "electric field gradients and quadrupole couplings", "method": {"name": "r²SCAN+rVV10", "program": "dft", "known_error": "In our tests on 74 crystals, 83 quadrupole couplings of various elements lay typically 10% from the measured ones, and within 25% four times in five, though small ones can be far off."}, "notes": ["The gradients are for atoms at rest. Vzz is the tensor's principal value of largest size. A coupling is the size of eQVzz/h, for the isotope's tabulated quadrupole moment Q (Stone, IAEA, INDC(NDS)-0833, 2021). A site's number counts its element's sites in the structure's order.", "Spin–orbit coupling is left out, which can move the gradients at and beside Pb. In our tests it moved some heavy elements' by next to nothing, and Bi's in Bi₂Se₃ by over half.", "We haven't compared a gradient at Pb with measurement, so the known error doesn't cover it.", "The remaining notes are on the crystal's structure and ground state.", "Without spin–orbit coupling, the gap in r²SCAN+rVV10 of a compound of Pb, Bi or Po can be far wider than the real one, as it is in PbTe and Bi₂Te₃.", "With spin–orbit coupling a gap in r²SCAN+rVV10 is usually too narrow, so it needn't be nearer the real one than the gap without."], "values": {"sites": {"Ba": {"Vzz_1e21_V_per_m2": -5.53, "asymmetry": 0.61, "Vzz_axis": "along b (towards a neighbouring Se)", "isotope": "137Ba", "quadrupole_coupling_size_MHz": 31.5, "highest_NQR_line_MHz": 16.7}, "Pb": {"Vzz_1e21_V_per_m2": 5.03, "asymmetry": 0.1}, "Se1": {"Vzz_1e21_V_per_m2": -17.1, "asymmetry": 0.03}, "Se2": {"Vzz_1e21_V_per_m2": 8.58, "asymmetry": 0.07}}}, "structure": {"cell": {"a": 4.444, "b": 6.312, "c": 13.39}, "sites": [["Ba", "2a", 0, 0, 0], ["Pb", "4i", 0, 0, 0.3337], ["Se", "2d", 0.5, 0, 0.5], ["Se", "4j", 0.5, 0, 0.1764]], "relaxed_in": "r²SCAN+rVV10", "starting_structure": "a calculated one from the Alexandria database"}, "ground_state": {"method": "r²SCAN+rVV10", "program": "dft", "energy_above_hull_meV_per_atom": 17, "magnetic_order": "none"}, "run_times": {"this_property": ["r²SCAN+rVV10 single point with electric field gradients (6 atoms, 192 k-points): 29 s on 4 vCPUs (Intel Xeon)."]}}